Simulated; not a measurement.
{"formula": "Cs4PbBr6", "space_group": "R-3c", "property": "the gap in a hybrid made for molecules, with unscreened exchange at long range", "method": {"name": "a long-range corrected hybrid, starting from the crystal as relaxed in r²SCAN+rVV10", "program": "dft", "settings": {"hybrid": "LC-wPBE"}, "run_in": "LC-ωPBE", "as_run": ["The DFT code calculated the crystal as relaxed in r²SCAN+rVV10, with no atom moved, in LC-ωPBE, which has no exact exchange at short range and 100% at long range, on PBE."], "in_general": "CAM-B3LYP (Yanai et al., 2004) and LC-ωPBE (Vydrov and Scuseria, 2006) lack a crystal's screening. Spin–orbit coupling and zero-point motion are left out. Allowing for those, in our tests CAM-B3LYP's gaps were 1 to 3 eV too wide in semiconductors and main-group oxides, and LC-ωPBE's 4 to 5, reaching 5 and 7 with partly filled d shells. CAM-B3LYP was within about 1 eV in alkali halides and alkaline-earth fluorides. The DFT code gives the levels and the moments. Our own scripts find the band edges, taking levels between the k-mesh's points from a like hybrid of shorter range.", "caveats": ["Spin–orbit coupling, which is left out, may narrow this gap. In our tests on 186 insulators with lead, pooled over methods from PBE and r²SCAN to hybrids and G₀W₀, it took 0.3 eV off the gap in the median, and up to 1.4."]}, "notes": ["The DFT code calculated the crystal as relaxed in r²SCAN+rVV10, with no atom moved, in LC-ωPBE, which has no exact exchange at short range and 100% at long range, on PBE."], "structure": {"cell": {"a": 13.597, "c": 17.244}, "sites": [["Cs", "6a", 0, 0, 0.25], ["Cs", "18e", 0.3769, 0, 0.25], ["Pb", "6b", 0, 0, 0], ["Br", "36f", 0.0297, 0.1948, 0.398]], "relaxed_in": "r²SCAN+rVV10", "starting_structure": "a measured one from the Crystallography Open Database"}, "values": {"band_gap_by_LC-ωPBE_in_eV": 9.4}, "notes_on_the_results": {"notes": ["Band gap (LC-ωPBE): 9.40 eV, indirect, from the zone-boundary point k = (0, 0, 1.5) to Γ. The least direct gap is 9.42 eV, at Γ. Spin–orbit coupling, which is left out, may narrow this gap. In our tests on 186 insulators with lead, pooled over methods from PBE and r²SCAN to hybrids and G₀W₀, it took 0.3 eV off the gap in the median, and up to 1.4. r²SCAN+rVV10's own gap is 4.20 eV, and direct. Here k is in the reciprocal axes of the conventional cell."]}, "run_times": {"this_calculation": ["LC-ωPBE single point (22 atoms, 2×2×2 k-mesh): 75 s on 32 vCPUs (AMD EPYC)."]}}